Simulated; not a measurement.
{"formula": "Rb4Pu3HfS8", "space_group": "R-3m", "property": "orbital make-up of the electronic states", "method": {"name": "r²SCAN+rVV10, with Löwdin's projections of the states", "program": "our DFT code", "known_error": "In our tests on 61 crystals, our DFT code and VASP agreed within 0.05 eV on a centre and 1 point on a share nine times in ten, but another choice of orbitals often changes a share by 10 to 60% of itself, and typically moves a centre by 0.1 eV, or by 0.3 for an early metal's d and 0.7 for a metal's p."}, "notes": ["Our DFT code projects the states on free atoms' orbitals, made orthogonal by Löwdin's method, and our own script averages over energy, so counts and shares are approximate.", "A shell's centre is the mean energy of the middle 80% of its filled states, over all its element's atoms, and its marks are the means around their 10% and 90% points. Its count includes its share of the bonds, so a formally empty shell has one too.", "Energies are from the Fermi level, and states are counted down to −12 eV, or −17 for Rb 4p, Pu 6d, Hf 5d and S 3p. A shell may have gaps between its marks, so its centre is a mean and needn't be a level. Weight in a distant band can pull a mark far out, and the centre too.", "In reality the 5f states of Pu are much changed by spin–orbit coupling and by correlation, which are left out, so their figures are only a rough guide.", "Densities of states are of both spins, and are converged to about 5%, except beside narrow peaks and in dips. Those at the Fermi level are averaged over about 0.1 eV, so beside a steep edge they take in its tail.", "The empty d shell of Rb isn't projected on, though those of Ca, Sr and Ba are. So the other atoms' figures take in part of that weight, and can read up to about a fifth higher than they would beside one of those three.", "The rest of the states lies in shells that aren't named, such as most elements' outer s, or in no orbital, as between the atoms. Most metals' empty p shells aren't projected on, so their neighbours' counts and shares take in part of that weight.", "The d shell of Pu is wide enough to take in part of the neighbours' states, so its weight in the filled states and at the Fermi level can be too high.", "These states are calculated without spin–orbit coupling, which would split Hf 5d and Rb 4p.", "The remaining notes are on the crystal's structure and ground state.", "A partly filled 5f shell has several states in r²SCAN, and a calculation can end in one that is up to 0.1 eV per atom above the lowest, with another gap and another ranking of the magnetic orders. In our tests, r²SCAN's volumes for metals with moments on plutonium ran from 6% too small to 10% too large.", "The ground state's moments on plutonium are the spins alone, without the orbital moments that spin–orbit coupling brings. The real moments on plutonium, and their order, may be quite different, and in many such metals they vanish.", "DFT can miss strong correlation in the 5f bands of plutonium, so the real states at the Fermi level may be quite different.", "r²SCAN+rVV10 can give a metal moments that are too large, or that the real one lacks, and can choose the wrong order."], "caution": "The crystal's structure or ground state is in some doubt; see the notes after the results.", "structure": {"cell": {"a": 8.142, "c": 22.721}, "sites": [["Rb", "3a", 0, 0, 0], ["Rb", "9e", 0.5, 0, 0], ["Pu", "9d", 0.5, 0, 0.5], ["Hf", "3b", 0, 0, 0.5], ["S", "6c", 0, 0, 0.2337], ["S", "18h", 0.154, 0.846, 0.5633]], "relaxed_in": "r²SCAN+rVV10", "starting_structure": "a calculated one from the Alexandria database"}, "values": {"filled_shells": {"Rb 4p": {"electrons_per_atom": 6.0, "centre_eV": -12.65, "lower_mark_eV": -13.5, "upper_mark_eV": -12.2}, "Pu 6d": {"electrons_per_atom": 1.9, "centre_eV": null, "lower_mark_eV": null, "upper_mark_eV": -3.0}, "Pu 5f": {"electrons_per_atom": 5.4, "centre_eV": -0.99, "lower_mark_eV": -2.3, "upper_mark_eV": -0.5}, "Hf 5d": {"electrons_per_atom": 2.5, "centre_eV": null, "lower_mark_eV": null, "upper_mark_eV": -2.7}, "S 3p": {"electrons_per_atom": 4.8, "centre_eV": -3.91, "lower_mark_eV": -5.1, "upper_mark_eV": -3.0}}, "states_at_the_fermi_level_per_eV_per_atom": 0.53, "mean_states_per_eV_per_atom_in_ranges_from_the_fermi_level": {"−1.5 to 0 eV": 0.62, "−0.3 to 0 eV": 0.2, "0 to 0.3 eV": 0.42, "0 to 1.5 eV": 0.52}, "shares_at_the_fermi_level_percent": {"Pu 5f": 75, "Pu 6d": 11, "Hf 5d": 6, "S 3p": 3, "the rest": 5}, "states_at_the_fermi_level_per_eV_per_atom_of_its_element": {"Pu 6d": 0.32, "Pu 5f": 2.12, "Hf 5d": 0.48, "S 3p": 0.036}}, "ground_state": {"method": "r²SCAN+rVV10", "program": "our DFT code", "energy_above_hull_meV_per_atom": 16, "magnetic_order": "ferromagnetic", "kind_of_order_is_decided_in_this_method": false}, "notes_on_the_results": {"notes": ["Part of Pu 6d lies far down, among the s bands, which pull its lower mark down to −13.8 eV, and can pull its centre too, which comes out at −6.02 eV, so neither is given as a value.", "Part of Hf 5d lies far down, among the s bands, which pull its lower mark down to −12.0 eV, and can pull its centre too, which comes out at −5.12 eV, so neither is given as a value.", "Within 1.5 eV of the Fermi level the density of states, per eV and atom and averaged over about 0.1 eV, is highest (1.45) at −0.60 eV. It stays above half of that from −0.72 to −0.48 eV. Within 1.5 eV of the Fermi level it is lowest (0.010) at −0.30 eV.", "The remaining notes are on the crystal's structure and ground state.", "The magnetic order is undecided, since the lowest states are too close to rank with confidence.", "Spin–orbit coupling takes the ground state's density of states at the Fermi level from 0.53 to 0.79 per eV per atom. So large a change may come from a sharp peak, and is then unreliable."]}, "run_times": {"this_property": ["Our DFT code, r²SCAN+rVV10 single point with density of states (16 atoms, 6×6×6 k-mesh, 10×10×10 k-mesh for the density of states, spin-polarised): 5.2 min on 16 vCPUs (Intel Xeon)."]}}